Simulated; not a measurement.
{"formula": "Na2UTaO6", "space_group": "P4mm", "property": "electric field gradients and quadrupole couplings", "method": {"name": "r²SCAN+U (U = 1 eV on uranium)", "program": "dft", "known_error": "In our tests on 74 crystals, none a known magnet or with a U, 83 quadrupole couplings lay typically 10% from the measured ones, but small ones can be far off, and in four salts with nearly degenerate d orbitals Fe's Mössbauer splittings were mostly 1.6 to 3 times too large."}, "notes": ["The gradients are for atoms at rest. Vzz is the tensor's principal value of largest size. A coupling is the size of eQVzz/h, for the isotope's tabulated quadrupole moment Q (Stone, IAEA, INDC(NDS)-0833, 2021). A site's number counts its element's sites in the structure's order.", "Spin–orbit coupling is left out, which can move the gradients at and beside U and Ta. In our tests it moved some heavy elements' by next to nothing, and Bi's in Bi₂Se₃ by over half.", "The gradients are those of the magnetic state, whose order, uneven filling of the orbitals or slight distortion can give a site a gradient or an asymmetry that the structure's symmetry forbids. Where it makes a site's atoms differ, the largest is given. An NQR line leaves out the hyperfine field of that order, which would split it.", "The remaining notes are on the crystal's structure and ground state.", "The ground state's moments on uranium are the spins alone, without the orbital moments that spin–orbit coupling brings. The real moments on uranium, and their order, may be quite different, or they may vanish.", "In our tests on UO₂, CeO₂ and CeF₃, the gap in r²SCAN+U was about 1 to 3 eV too narrow (against the measured gaps in Chen and Kaltsoyannis, J. Phys. Chem. C 126, 11426, 2022; Lukens et al., Chemical Science, 2023; and Itoh et al., Journal of Luminescence, 2009).", "With spin–orbit coupling a gap in r²SCAN+U is usually too narrow, so it needn't be nearer the real one than the gap without.", "r²SCAN+U can choose the wrong magnetic order, or give one to a crystal that really has none."], "caution": "The crystal's structure or ground state is in some doubt; see the notes after the results.", "values": {"sites": {"Na": {"Vzz_1e21_V_per_m2": -0.37, "asymmetry": 0.69, "Vzz_axis": "at right angles to c", "isotope": "23Na", "quadrupole_coupling_size_MHz": 0.923, "highest_NQR_line_MHz": 0.497}, "U": {"Vzz_1e21_V_per_m2": null}, "Ta": {"Vzz_1e21_V_per_m2": 21.6, "asymmetry": 0.0, "isotope": "181Ta", "quadrupole_coupling_size_MHz": 1655, "highest_NQR_line_MHz": 355}, "O1": {"Vzz_1e21_V_per_m2": 1.03, "asymmetry": 0.0, "isotope": "17O", "quadrupole_coupling_size_MHz": 0.635, "highest_NQR_line_MHz": 0.19}, "O2": {"Vzz_1e21_V_per_m2": 0.47, "asymmetry": 0.0, "isotope": "17O", "quadrupole_coupling_size_MHz": 0.294, "highest_NQR_line_MHz": 0.088}, "O3": {"Vzz_1e21_V_per_m2": 1.68, "asymmetry": 0.17, "isotope": "17O", "quadrupole_coupling_size_MHz": 1.04, "highest_NQR_line_MHz": 0.31}}}, "structure": {"cell": {"a": 5.779, "c": 4.227}, "sites": [["Na", "2c", 0.5, 0, 0], ["U", "1a", 0, 0, 0.3971], ["Ta", "1b", 0.5, 0.5, 0.4416], ["O", "1a", 0, 0, 0.8937], ["O", "1b", 0.5, 0.5, 0.8748], ["O", "4d", 0.2615, 0.2615, 0.3645]], "relaxed_in": "r²SCAN+U (U = 1 eV on uranium)", "starting_structure": "a calculated one from the Alexandria database"}, "ground_state": {"method": "r²SCAN+U", "program": "dft", "energy_above_hull_meV_per_atom": 69, "magnetic_order": "antiferromagnetic"}, "notes_on_the_results": {"notes": ["In 10²¹ V/m², Vzz comes out as +1.45 (asymmetry 0.00) at U. That isn't given as a value, since the f shell may be partly filled, and this calculation can't be relied on for which of its orbitals are filled.", "The remaining notes are on the crystal's structure and ground state.", "The electrons with a U may settle in several states, and this is the lowest that a search found in this cell."]}, "run_times": {"this_property": ["r²SCAN+U single point with electric field gradients (20 atoms, 192 k-points, spin-polarised): 40 s on 16 vCPUs (Intel Xeon)."]}}